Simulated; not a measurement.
{"formula": "Au14SnSb", "space_group": "Amm2", "property": "orbital make-up of the electronic states", "method": {"name": "r²SCAN, with Löwdin's projections of the states", "program": "our DFT code", "known_error": "In our tests on 61 crystals, our DFT code and VASP agreed within 0.05 eV on a centre and 1 point on a share nine times in ten, but another choice of orbitals often changes a share by 10 to 60% of itself, and typically moves a centre by 0.1 eV, or by 0.3 for an early metal's d and 0.7 for a metal's p."}, "notes": ["Our DFT code projects the states on free atoms' orbitals, made orthogonal by Löwdin's method, and our own script averages over energy, so counts and shares are approximate.", "A shell's centre is the mean energy of the middle 80% of its filled states, over all its element's atoms, and its marks are the means around their 10% and 90% points. Its count includes its share of the bonds, so a formally empty shell has one too.", "Energies are from the Fermi level, and states are counted down to −12 eV, or −17 for Sn 5s, Sn 5p, Sb 5s and Sb 5p. A shell may have gaps between its marks, so its centre is a mean and needn't be a level. Weight in a distant band can pull a mark far out, and the centre too.", "Densities of states are of both spins, and are converged to about 5%, except beside narrow peaks and in dips. Those at the Fermi level are averaged over about 0.1 eV, so beside a steep edge they take in its tail.", "These states are calculated without spin–orbit coupling, which would split Au 5d, Sb 5p and Sn 5p."], "caution": "Some of these results are doubtful; see the notes after them.", "structure": {"cell": {"a": 10.042, "b": 7.103, "c": 8.671}, "sites": [["Au", "2a", 0, 0, 0], ["Au", "2a", 0, 0, 0.499], ["Au", "4c", 0.2264, 0, 0.2564], ["Au", "4c", 0.229, 0, 0.7529], ["Au", "4d", 0, 0.2489, 0.7496], ["Au", "4e", 0.5, 0.298, 0.4932], ["Au", "8f", 0.2251, 0.2527, 0.5048], ["Sn", "2b", 0.5, 0, 0.7014], ["Sb", "2b", 0.5, 0, 0.281]], "relaxed_in": "r²SCAN", "starting_structure": "a calculated one from the Alexandria database"}, "values": {"filled_shells": {"Au 5d": {"electrons_per_atom": 9.7, "centre_eV": -4.34, "lower_mark_eV": -6.2, "upper_mark_eV": -2.5}, "Sn 5s": {"electrons_per_atom": 1.7, "centre_eV": -7.22, "lower_mark_eV": -9.3, "upper_mark_eV": -1.7}, "Sn 5p": {"electrons_per_atom": 2.7, "centre_eV": -3.62, "lower_mark_eV": -6.8, "upper_mark_eV": -0.5}, "Sb 5s": {"electrons_per_atom": 1.8, "centre_eV": -9.42, "lower_mark_eV": -11.1, "upper_mark_eV": -2.5}, "Sb 5p": {"electrons_per_atom": 3.4, "centre_eV": -3.77, "lower_mark_eV": -6.8, "upper_mark_eV": -0.6}}, "states_at_the_fermi_level_per_eV_per_atom": 0.31, "mean_states_per_eV_per_atom_in_ranges_from_the_fermi_level": {"−1.5 to 0 eV": 0.32, "−0.3 to 0 eV": 0.33, "0 to 0.3 eV": 0.31, "0 to 1.5 eV": 0.31}, "shares_at_the_fermi_level_percent": {"Au 5d": 26, "Sb 5p": 12, "Sn 5p": 11, "Sb 5s": 1, "Sn 5s": 1, "the rest": 49}, "states_at_the_fermi_level_per_eV_per_atom_of_its_element": {"Au 5d": 0.092, "Sn 5s": 0.049, "Sn 5p": 0.55, "Sb 5s": 0.058, "Sb 5p": 0.6}}, "ground_state": {"method": "r²SCAN", "program": "our DFT code", "energy_above_hull_meV_per_atom": 52, "magnetic_order": "none"}, "notes_on_the_results": {"notes": ["Within 1.5 eV of the Fermi level the density of states, per eV and atom and averaged over about 0.1 eV, is highest (0.44) at −1.45 eV. Within 1.5 eV of the Fermi level it is lowest (0.27) at +1.20 eV.", "The rest of the states lies in shells that aren't named, such as most elements' outer s, or in no orbital, as between the atoms. At the Fermi level it is so large that the named shells are a poor description. Most metals' empty p shells aren't projected on, so their neighbours' counts and shares take in part of that weight.", "The remaining notes are on the crystal's structure and ground state.", "The crystal's relaxation moved far from the starting structure."]}, "run_times": {"this_property": ["Our DFT code, r²SCAN single point with density of states (16 atoms, 196 k-points, 1,008-point k-mesh for the density of states): 2.6 min on 16 vCPUs (Intel Xeon)."]}}